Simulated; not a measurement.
{"formula": "Ag3Mn3TiS8", "space_group": "R-3m", "property": "electric field gradients and quadrupole couplings", "method": {"name": "r²SCAN", "program": "dft", "known_error": "In our tests on 74 crystals, none a known magnet or with a U, 83 quadrupole couplings lay typically 10% from the measured ones, but small ones can be far off, and in four salts with nearly degenerate d orbitals Fe's Mössbauer splittings were mostly 1.6 to 3 times too large."}, "notes": ["The gradients are for atoms at rest. Vzz is the tensor's principal value of largest size. A coupling is the size of eQVzz/h, for the isotope's tabulated quadrupole moment Q (Stone, IAEA, INDC(NDS)-0833, 2021). A site's number counts its element's sites in the structure's order.", "The gradients are those of the magnetic state, whose order, uneven filling of the orbitals or slight distortion can give a site a gradient or an asymmetry that the structure's symmetry forbids. Where it makes a site's atoms differ, the largest is given. An NQR line leaves out the hyperfine field of that order, which would split it.", "The remaining notes are on the crystal's structure and ground state.", "Without a U, r²SCAN can turn an insulating sulfide or selenide with moments into a metal, as r²SCAN did GaV₄S₈ in our tests, though most such metals had no gap in HSE06 either.", "r²SCAN can give a metal moments that are too large, or that the real one lacks, and can choose the wrong order."], "caution": "Some of these results are doubtful; see the notes after them.", "values": {"sites": {"Ag": {"Vzz_1e21_V_per_m2": -2.72, "asymmetry": 0.25}, "Mn": {"Vzz_1e21_V_per_m2": -0.65, "asymmetry": 0.32, "Vzz_axis": "towards a neighbouring S", "isotope": "55Mn", "quadrupole_coupling_size_MHz": 5.16, "highest_NQR_line_MHz": 1.52}, "Ti": {"Vzz_1e21_V_per_m2": 0.39, "asymmetry": 0.0, "isotope": "49Ti", "quadrupole_coupling_size_MHz": 2.35, "highest_NQR_line_MHz": 0.504}, "S1": {"Vzz_1e21_V_per_m2": 1.53, "asymmetry": 0.0, "isotope": "33S", "quadrupole_coupling_size_MHz": 2.57, "highest_NQR_line_MHz": 1.29}, "S2": {"Vzz_1e21_V_per_m2": -6.33, "asymmetry": 0.05, "isotope": "33S", "quadrupole_coupling_size_MHz": 10.6, "highest_NQR_line_MHz": 5.31}}}, "structure": {"cell": {"a": 7.093, "c": 19.056}, "sites": [["Ag", "9d", 0.5, 0, 0.5], ["Mn", "9e", 0.5, 0, 0], ["Ti", "3a", 0, 0, 0], ["S", "6c", 0, 0, 0.2575], ["S", "18h", 0.1668, 0.8332, 0.5957]], "relaxed_in": "r²SCAN", "starting_structure": "a calculated one from the Alexandria database"}, "ground_state": {"method": "r²SCAN", "program": "dft", "energy_above_hull_meV_per_atom": 23, "magnetic_order": "ferromagnetic"}, "notes_on_the_results": {"notes": ["At Mn, a coarser mesh of k-points changes the gradient by 5%.", "By Löwdin's projections, Mn's d orbitals hold 5.34 electrons, and dxy + dx²−y² − (dxz + dyz)/2 − dz² is −0.04, with z along the axis of Vzz. These counts move charge from anions to cations, so they compare only between sites with like neighbours, and to about 0.03 electron. A positive imbalance makes Vzz more positive, but uneven p orbitals, which aren't counted, often outweigh it.", "At Ag, Ti, S1 and S2, a coarser mesh of k-points may change the gradient by up to a quarter, or by 0.04 × 10²¹ V/m² where it is small."]}, "run_times": {"this_property": ["r²SCAN single point with electric field gradients, 2 runs (15 atoms, spin-polarised): 38 s (7×7×7 k-mesh) and 55 s (9×9×9 k-mesh) on 16 vCPUs (AMD EPYC).", "r²SCAN single point (15 atoms, 7×7×7 k-mesh, spin-polarised): 36 s on 16 vCPUs (AMD EPYC).", "Together these used 34 vCPU-minutes."]}}